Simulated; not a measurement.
{"formula": "AgTeSe3", "space_group": "C2/m", "property": "Seebeck coefficient against doping and temperature", "of": {"carriers": "holes"}, "method": {"name": "Boltzmann equation at a constant relaxation time, on r²SCAN's bands with spin–orbit coupling and without rVV10", "program": "The DFT code and BoltzTraP2 26.3.1", "known_error": "In our tests on six undoped semimetals at 300 K, it had the wrong sign in four, and missed the measured coefficients by 9 to 177 μV/K. In later tests with the DFT code on ScAs and WSi₂, whose bands overlap by over 1 eV, it had the right signs, and missed their small coefficients by up to 7 μV/K. In our tests on 18 doped crystals with gaps under 1 eV in r²SCAN, it missed 76 measured coefficients by 24 μV/K in the median, and nine in ten by under 100. Our checks add no k-points between the lines that a note describes, so a value can occasionally be off by several times what they show, above all where many bands cross near an edge, as in a supercell."}, "notes": ["Each mass is that of one parabolic band with as many holes and the same conductivity or Seebeck coefficient. Those are of the holes alone, and count the undoped crystal's own among them.", "While one sign of carrier conducts, the coefficient depends on how the relaxation time changes with energy, and not on its length. The second set of values has scattering in proportion to the density of states, which in doped crystals missed measurements by more, nearly always falling short, and sometimes had the wrong sign. Among undoped semimetals it had the measured sign in CoSi, NbP, NbAs, TaAs and ScAs, but on r²SCAN's bands not in Fe₂VAl.", "Doping only moves the Fermi level in the static crystal's bands, which is crude at 10²¹ per cm³. Phonon drag and polarons are left out, and whether the crystal can be so doped or so heated isn't calculated.", "The remaining notes are on the crystal's structure and ground state.", "r²SCAN+rVV10 puts Cu's and Ag's filled d levels too high, so such a compound's gap is typically 0.6 to 1.1 eV too narrow, and can close."], "caution": "Some of these results are doubtful; see the notes after them.", "values": {"net_doping_per_cm3": [1e+18, 1e+19, 1e+20, 1e+21], "seebeck_coefficient_microvolt_per_K": {"300 K": [-17, -10, 47, 21], "600 K": [-35, -31, 6, 38], "900 K": [-40, -38, -16, 44]}, "seebeck_coefficient_with_scattering_by_density_of_states_microvolt_per_K": {"300 K": [-74, -73, -44, 39], "600 K": [-60, -59, -51, 52], "900 K": [-39, -39, -34, 48]}, "seebeck_coefficient_by_axis_microvolt_per_K": {"best conducting": {"300 K": [25, 33, 79, 24], "600 K": [7, 12, 52, 43], "900 K": [5, 7, 31, 52]}, "second": {"300 K": [-91, -89, -49, -29], "600 K": [-112, -112, -110, -40], "900 K": [-126, -127, -131, -67]}, "third": {"300 K": [-75, -74, -54, -52], "600 K": [-102, -101, -95, -46], "900 K": [-131, -131, -129, -52]}}, "conductivity_over_relaxation_time_1e18_per_ohm_m_s": {"300 K": [7.4, 7.3, 8.1, 28], "600 K": [12, 12, 12, 27], "900 K": [17, 17, 16, 26]}, "conductivity_over_relaxation_time_by_axis_1e18_per_ohm_m_s": {"best conducting": {"300 K": [14, 14, 18, 79], "600 K": [24, 24, 26, 76], "900 K": [34, 34, 35, 73]}, "second": {"300 K": [6.0, 5.7, 4.3, 3.7], "600 K": [9.7, 9.5, 7.5, 3.6], "900 K": [12, 12, 10, 3.9]}, "third": {"300 K": [2.3, 2.2, 1.7, 1.3], "600 K": [3.6, 3.5, 2.9, 1.4], "900 K": [4.8, 4.7, 4.1, 1.8]}}, "undoped_seebeck_coefficient_microvolt_per_K": {"300 K": -18, "600 K": -35, "900 K": -40}, "undoped_seebeck_coefficient_with_scattering_by_density_of_states_microvolt_per_K": {"300 K": -74, "600 K": -60, "900 K": -39}, "undoped_seebeck_coefficient_by_axis_microvolt_per_K": {"best conducting": {"300 K": 24, "600 K": 7, "900 K": 5}, "second": {"300 K": -91, "600 K": -112, "900 K": -126}, "third": {"300 K": -75, "600 K": -102, "900 K": -131}}, "undoped_conductivity_over_relaxation_time_1e18_per_ohm_m_s": {"300 K": 7.4, "600 K": 12, "900 K": 17}, "undoped_conductivity_over_relaxation_time_by_axis_1e18_per_ohm_m_s": {"best conducting": {"300 K": 14, "600 K": 24, "900 K": 34}, "second": {"300 K": 6.0, "600 K": 9.8, "900 K": 12}, "third": {"300 K": 2.3, "600 K": 3.6, "900 K": 4.8}}, "undoped_carriers_of_each_sign_per_cm3": {"300 K": 5e+19, "600 K": 1e+20, "900 K": 1.7e+20}, "fermi_level_below_the_valence_band_top_eV": {"300 K": [0.04, 0.04, 0.07, 0.26], "600 K": [0.02, 0.02, 0.05, 0.26], "900 K": [0.01, 0.02, 0.04, 0.26]}, "conductivity_mass_in_electron_masses": {"300 K": [0.49, 0.5, 0.57, 1.0], "600 K": [0.68, 0.68, 0.71, 1.1], "900 K": [0.81, 0.82, 0.84, 1.1]}, "seebeck_mass_in_electron_masses": {"300 K": [1.1, 1.1, 1.2, 0.69], "600 K": [1.1, 1.1, 1.1, 0.68], "900 K": [1.0, 1.0, 0.98, 0.65]}, "highest_power_factor_over_relaxation_time_1e10_W_per_m_K2_s": {"300 K": 5.5, "600 K": 6.9, "900 K": 5.8}, "doping_at_that_power_factor_per_cm3": {"300 K": 3e+20, "600 K": 5e+20, "900 K": 8e+20}, "seebeck_coefficient_at_that_power_factor_microvolt_per_K": {"300 K": 67, "600 K": 61, "900 K": 50}, "overlap_of_these_bands_eV": 0.09}, "structure": {"cell": {"a": 15.283, "b": 3.945, "c": 9.763, "beta": 120.17}, "sites": [["Ag", "4i", 0.1723, 0, 0.0653], ["Te", "4i", 0.134, 0, 0.5101], ["Se", "4i", 0.3438, 0, 0.687], ["Se", "4i", 0.3596, 0, 0.2853], ["Se", "4i", 0.4618, 0, 0.0834]], "relaxed_in": "r²SCAN+rVV10", "starting_structure": "a calculated one from the Alexandria database"}, "ground_state": {"method": "r²SCAN+rVV10", "program": "dft", "energy_above_hull_meV_per_atom": 76, "magnetic_order": "none"}, "notes_on_the_results": {"notes": ["The undoped crystal's own electrons and holes change the coefficient by 10 μV/K or more up to 10²⁰ per cm³ at 300 K, up to 10²⁰ at 600 K and up to 10²¹ at 900 K, and the second set's often at heavier doping and lower temperature too. Those values, of which some even have their sign reversed, hang on the overlap, and on giving electrons and holes the same relaxation time. r²SCAN can close a real gap. HSE06 gives these bands a gap of 0.16 eV.", "The bands have an overlap of 0.09 eV, against an overlap of 0.14 eV without spin–orbit coupling. A narrow gap or an overlap can change much with the method, and these results with it.", "Within 0.3 eV of their top, the valence bands have maxima at Γ (one valley).", "The sums count the calculated bands' states within 1.2 eV of the band edges, with BoltzTraP2's limit on the Fermi function's argument (fd._FD_XMAX) set to 60. For the second set, our script finds the mean squared velocity at each energy in bins of 0.005 meV, on up to eight randomly shifted k-meshes.", "BoltzTraP2 interpolated the bands from 2,939 k-points that symmetry leaves distinct, and misses further points near the edges by about 1 meV. The crystal's lattice planes lie up to 8.4 Å apart, so each k-point near a band edge was put on a line of 16 across the zone, at right angles to those planes. As a check, the sums were repeated with lines of half as many, and with a Fourier series that is smoother from one line to the next, and on a coarser mesh of the interpolated bands, each time with other random shifts. That changes the given tables of Seebeck coefficients and conductivities by 4% or less, with a coefficient's size taken as at least 86 μV/K and at most 500.", "If the real crystal has a gap, even HSE06 may leave it too narrow or closed, since the structure was relaxed without one, which can move the bonds that set it.", "The undoped values hang on the overlap, and the coefficient above all on the assumption that electrons and holes have the same relaxation time.", "The values without an axis are for grains of all orientations side by side. In so low a symmetry the axes are the conductivity's principal ones, which are found anew at each doping and temperature. It can conduct under 5% as well along the second and along the third as it does at best, so the coefficient there is of little use, and a few carriers of the other sign can set it.", "The highest power factor is sought among the dopings of 10¹⁷ to 10²¹ per cm³ that give the coefficient the carriers' own sign, and leave the Fermi level within 0.5 eV of the overlap. At 300, 600 and 900 K its coefficient is under 100 μV/K in size, so the carriers' own conduction of heat would leave a poor thermoelectric.", "The remaining notes are on the crystal's structure and ground state.", "The crystal's relaxation began in space group P-1 with 10 atoms in the primitive cell, and ended within 0.03 Å of the higher symmetry of space group C2/m."]}, "run_times": {"this_property": ["r²SCAN single point (10 atoms, 36 k-points): 17 s on 4 vCPUs (Intel Xeon).", "r²SCAN single point (10 atoms, 420 k-points): 18 s on 16 vCPUs (AMD EPYC).", "r²SCAN single point with band energies, 3 runs (10 atoms, 180 k-points): from 17 s (bands at 22 k-points) to 29 s (bands at 517 k-points) on 16 vCPUs (Intel Xeon), summing to 64 s.", "r²SCAN+SOC single point with band energies, 5 runs (10 atoms, 240 k-points): from 38 s (bands at 82 k-points) to 2.5 min (bands at 121 k-points) on 16 vCPUs, summing to 7.9 min.", "r²SCAN+SOC single point with band energies, 11 runs (10 atoms, 240 k-points): from 93 s (bands at 216 k-points) to 4.2 min (bands at 217 k-points) on 16 vCPUs (Intel Xeon), summing to 29 min.", "BoltzTraP2, band interpolation and Boltzmann transport, 4 runs (10 atoms, 8 bands): from 29 s (1,471 irreducible k-points) to 84 s (2,939 irreducible k-points) on 4 vCPUs (AMD EPYC), summing to 4.0 min.", "BoltzTraP2, band interpolation and search for valleys (10 atoms, 8 bands, 562 irreducible k-points): 6 s on 4 vCPUs (AMD EPYC).", "Together these used 10 vCPU-hours."]}}